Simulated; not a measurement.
{"material": "ScH₂ on AlGaSb₂(001)", "family": "metallic compounds on III–V and II–VI semiconductors", "design": {"semiconductor": "AlGaSb2", "face": "(001)", "contact": "ScH2"}, "name": "ScH₂ on AlGaSb₂(001)", "semiconductor": "AlGaSb2", "semiconductor_face": "(001)", "contact": "ScH2", "contact_structure": "relaxed from COD 9009038", "contact_space_group": "Fm-3m", "spin": "none, so any magnetic order is left out", "terminating_element": null, "segregated_element": null, "method": "Periodic cells of alternating semiconductor and contact, each with two interfaces and its own orientation of the contact, which takes the strain. The learned potential PET-MAD chose each cell's endings and arrangement. Our DFT code then relaxed all but the semiconductor's middle in r²SCAN (PAW, 480 eV). A barrier joins r²SCAN's Fermi level to the bulk's HSE06 band edges through the electrostatic potential in that middle, with spin–orbit coupling in the valence edge. It and the interface energy are means of the cell's two interfaces. The interface energy is against the bulk semiconductor and the strained contact, whose strain energy is the learned potential's, at the chemical potentials given, which are in the middle of any range that is left free, and against the pure element for any added atoms. That with no reservoir has each cell at the potentials that favour it least, of those that the two crystals allow with the difference between the two mixed elements held as given. A relaxation has settled once its forces are under 0.12 eV/Å and the next step promises under 0.03 eV, or once they are under 0.35 eV/Å and two steps have gained under 0.03 eV.", "check_against_measurements": {"summary": "This method failed its comparison with measurements on such contacts. Against 47 published barriers of cleanly laid contacts on III–V crystals, nearly all pure metals and two on an antimony-covered face, it was 0.30 eV off (root mean square), and 0.19 eV too low on average. The difference between two contacts on one crystal was 0.22 eV off, which is worse than the 0.17 eV of predicting none, though the difference between two semiconductors under one metal did beat that. These compounds, the ordered alloys and interface energies are unchecked. So these values are this method's, and aren't known to be a real contact's.", "properties": {}}, "notes": ["every interface is clean and at 0 K; the search lets the outer 3 to 4 Å of each crystal mix, which for a reactive metal can take up most or all of the contact, as that may be only 11 Å thick", "the search is short and can miss the lowest arrangement, and the barriers have no image lowering or band bending", "the k-mesh is shifted to leave out the zone's centre, so states at a band's very edge aren't sampled; a negative barrier means that the Fermi level lies in the band, and its size is rough", "VASP supplied the band edges' small steps from the k-mesh to the true extrema, and the spin–orbit shift", "the two mixed elements' chemical potentials differ as the energies of formation of AlSb and GaSb do, or as nearly as the contact allows", "AlGaSb₂ is an ordered crystal, which stands for the alloy with equal parts", "a parent compound's calculated gap is 0.2 to 0.4 eV too narrow, so this crystal's is probably narrower than the real alloy's"], "caution": "Some of these results are doubtful; see the notes after them.", "electron_barrier_eV": 0.31, "hole_barrier_eV": 0.54, "hse06_band_gap_eV": 0.85, "interface_energy_J_per_m2": 0.54, "interface_energy_with_no_reservoir_J_per_m2": 1.23, "values_are": "means over the cells", "cells_without_a_result": 0, "barrier_standard_error_eV": 0.08, "barrier_standard_error_is": "from the 0.14 eV by which such a contact's cells usually scatter", "chemical_potentials_against_the_elements_eV": {"Al": -0.3, "Ga": -0.23, "Sb": -0.23, "Sc": -1.14, "H": -0.57}, "cells": [{"contact_face": "(100)", "contact_strains_percent": [2.3, 2.3], "area_angstrom2": 95.0, "formula": "H80Al20Ga20Sb48Sc49", "electron_barrier_eV": 0.37, "hole_barrier_eV": 0.48, "interface_energy_J_per_m2": 0.38, "rough_electron_barriers_at_the_semiconductors_upper_and_lower_faces_from_the_field_in_its_middle_eV": [0.48, 0.26], "k_mesh": [4, 4, 1], "largest_force_eV_per_angstrom": 0.11, "relaxation_settled": true, "thickest_mixed_layer_angstrom": 0.8, "contact_atoms": 129, "contact_atoms_over_3.6_angstrom_from_the_semiconductors": 80, "structure_from_the_learned_potential": {"lattice_angstrom": [[4.358, 8.716, 0.0], [-8.716, 4.358, 0.0], [0.161, 0.37, 40.718]], "species": ["Sc", "Sc", "Sc", "Sc", "Sc", "Sc", "Sc", "Sc", "H", "H", "H", "H", "H", "H", "H", "H", "H", "H", "H", "H", "H", "H", "H", "H", "Sc", "Sc", "Sc", "Sc", "Sc", "Sc", "Sc", "Sc", "Sb", "Sb", "Sb", "Sb", "Sb", "Sb", "Sb", "Al", "Al", "Al", "Al", "Al", "Sb", "Sb", "Sb", "Sb", "Sb", "Ga", "Ga", "Ga", "Ga", "Ga", "Sb", "Sb", "Sb", "Sb", "Sb", "Al", "Al", "Al", "Al", "Al", "Sb", "Sb", "Sb", "Sb", "Sb", "Ga", "Ga", "Ga", "Ga", "Ga", "Sb", "Sb", "Sb", "Sb", "Sb", "Al", "Al", "Al", "Al", "Al", "Sb", "Sb", "Sb", "Sb", "Sb", "Ga", "Ga", "Ga", "Ga", "Ga", "Sb", "Sb", "Sb", "Sb", "Sb", "Al", "Al", "Al", "Al", "Al", "Sb", "Sb", "Sb", "Sb", "Sb", "Ga", "Ga", "Ga", "Ga", "Sc", "Ga", "Sb", "Sb", "Sb", "Sb", "Sb", "Sb", "Sc", "Sc", "Sc", "Sc", "Sc", "Sc", "Sc", "Sc", "H", "H", "H", "H", "H", "H", "H", "H", "H", "H", "H", "H", "H", "H", "H", "H", "Sc", "Sc", "Sc", "Sc", "Sc", "Sc", "Sc", "Sc", "H", "H", "H", "H", "H", "H", "H", "H", "H", "H", "H", "H", "H", "H", "H", "H", "Sc", "Sc", "Sc", "Sc", "Sc", "Sc", "Sc", "Sc", "H", "H", "H", "H", "H", "H", "H", "H", "H", "H", "H", "H", "H", "H", "H", "H", "Sc", "Sc", "Sc", "Sc", "Sc", "Sc", "Sc", "Sc", "H", "H", "H", "H", "H", "H", "H", "H", "H", "H", "H", "H", "H", "H", "H", "H"], "cartesian_positions_angstrom": [[-3.434, 5.81, -16.878], [-2.336, 2.554, -16.846], [-4.531, 9.09, -16.832], [-0.139, 6.916, -16.834], [-1.289, 10.188, -16.821], [0.966, 3.633, -16.804], [3.101, 8.026, -16.799], [-6.721, 4.731, -16.795], [-1.753, 6.313, -15.726], [-0.745, 8.531, -15.667], [-4.031, 7.4, -15.648], [0.505, 5.321, -15.638], [-2.869, 4.184, -15.636], [-4.036, 2.038, -15.632], [-0.651, 3.045, -15.607], [-2.922, 9.635, -15.596], [-5.069, 5.29, -15.596], [1.45, 7.519, -15.59], [-5.054, 10.769, -15.584], [-6.116, 8.549, -15.562], [-1.866, 11.782, -15.551], [-1.817, 0.949, -15.543], [-4.017, 12.904, -15.505], [-7.231, 6.35, -15.501], [-2.363, 7.893, -14.656], [-1.103, 4.732, -14.614], [-4.57, 3.66, -14.523], [0.775, 9.149, -14.497], [2.076, 5.933, -14.438], [-3.493, 11.23, -14.344], [-0.164, 1.465, -14.33], [-5.564, 6.87, -14.333], [-2.461, 2.793, -12.838], [-3.1, 5.669, -12.813], [-4.448, 8.986, -12.592], [-6.656, 4.517, -12.554], [1.052, 4.038, -12.544], [2.6, 8.262, -12.481], [-1.443, 9.194, -12.284], [2.285, 6.108, -10.948], [-6.642, 6.558, -10.82], [-2.099, 11.216, -10.704], [-2.154, 6.99, -10.713], [-2.174, 1.578, -10.562], [0.078, 6.505, -9.333], [-4.4, 6.661, -9.269], [-4.346, 10.889, -9.26], [0.002, 2.092, -9.167], [-4.33, 2.216, -9.13], [-4.329, 4.456, -7.69], [-4.356, 8.762, -7.668], [-0.004, -0.066, -7.655], [-0.021, 4.365, -7.714], [-0.01, 8.666, -7.699], [-6.537, 4.358, -6.152], [2.179, 4.358, -6.152], [2.179, 8.716, -6.152], [-2.179, 4.358, -6.152], [-2.179, 8.716, -6.152], [-2.179, 10.896, -4.608], [-6.537, 6.537, -4.608], [2.179, 6.537, -4.608], [-2.179, 2.179, -4.608], [-2.179, 6.537, -4.608], [-4.358, 2.179, -3.064], [-4.358, 6.537, -3.064], [-4.358, 10.896, -3.064], [0.0, 2.179, -3.064], [0.0, 6.537, -3.064], [-4.358, 4.358, -1.532], [-4.358, 8.716, -1.532], [0.0, 0.0, -1.532], [0.0, 4.358, -1.532], [0.0, 8.716, -1.532], [-6.537, 4.358, 0.0], [2.179, 4.358, 0.0], [2.179, 8.716, 0.0], [-2.179, 4.358, 0.0], [-2.179, 8.716, 0.0], [-2.179, 10.896, 1.544], [-6.537, 6.537, 1.544], [2.179, 6.537, 1.544], [-2.179, 2.179, 1.544], [-2.179, 6.537, 1.544], [-4.358, 2.179, 3.088], [-4.358, 6.537, 3.088], [-4.358, 10.896, 3.088], [0.0, 2.179, 3.088], [0.0, 6.537, 3.088], [-4.358, 4.358, 4.62], [-4.358, 8.716, 4.62], [0.0, 0.0, 4.62], [0.0, 4.358, 4.62], [0.0, 8.716, 4.62], [-6.537, 4.358, 6.152], [2.179, 4.358, 6.152], [2.179, 8.716, 6.152], [-2.179, 4.358, 6.152], [-2.179, 8.716, 6.152], [-2.314, 10.898, 7.706], [-6.616, 6.548, 7.68], [2.27, 6.548, 7.816], [-2.17, 2.138, 7.658], [-2.103, 6.565, 7.622], [-0.069, 10.817, 9.051], [-4.329, 6.401, 9.026], [-0.0, 6.552, 9.258], [-0.048, 2.024, 9.268], [-4.275, 10.888, 9.595], [-1.094, 4.346, 10.247], [-3.565, 4.235, 10.285], [-4.196, 8.411, 10.664], [-0.178, 8.78, 10.716], [-0.05, 2.055, 12.103], [-3.91, 12.1, 12.208], [-2.21, 8.556, 12.504], [-5.868, 7.422, 12.584], [1.552, 9.534, 12.603], [2.269, 6.255, 12.612], [-4.556, 4.013, 12.72], [-0.972, 4.842, 12.871], [-3.302, 6.212, 14.288], [0.044, 7.296, 14.322], [-1.096, 10.571, 14.381], [-6.637, 5.101, 14.41], [-4.371, 9.516, 14.406], [3.356, 8.369, 14.549], [-2.217, 2.908, 14.564], [1.092, 4.035, 14.645], [-1.639, 6.752, 15.502], [-0.536, 8.916, 15.522], [-3.813, 7.834, 15.518], [-4.924, 5.674, 15.545], [-2.722, 10.02, 15.556], [-6.018, 3.469, 15.566], [-2.764, 4.607, 15.59], [1.627, 7.836, 15.61], [-3.869, 2.37, 15.62], [0.533, 5.722, 15.633], [-4.876, 11.078, 15.65], [-7.074, 6.717, 15.655], [-8.142, 4.555, 15.667], [-5.947, 8.95, 15.655], [-1.642, 1.28, 15.67], [-0.575, 3.472, 15.696], [-2.179, 8.372, 16.772], [-3.258, 11.633, 16.81], [-4.377, 4.032, 16.803], [-1.107, 5.129, 16.807], [-5.438, 7.286, 16.815], [-0.004, 1.837, 16.834], [1.076, 9.46, 16.828], [2.18, 6.21, 16.84], [-5.992, 3.473, 17.979], [-1.643, 6.752, 17.958], [-0.56, 8.918, 17.964], [-0.557, 3.485, 18.0], [-1.648, 1.294, 18.003], [-5.987, 8.922, 17.992], [-4.899, 11.098, 17.997], [-4.905, 5.653, 17.971], [-3.807, 7.834, 17.961], [-3.827, 2.39, 17.98], [-2.74, 4.571, 17.973], [1.626, 7.834, 17.992], [0.534, 5.662, 17.988], [-8.169, 4.555, 17.999], [-7.076, 6.742, 17.998], [-2.721, 9.995, 17.968], [-4.355, 9.462, 19.172], [-3.272, 6.199, 19.164], [-0.008, 7.29, 19.17], [1.088, 4.02, 19.175], [-6.537, 5.105, 19.177], [-1.095, 10.553, 19.168], [-2.189, 2.933, 19.174], [3.266, 8.376, 19.182], [-2.728, 10.012, 20.352], [-2.729, 4.563, 20.35], [-1.638, 6.741, 20.346], [-1.637, 1.295, 20.361], [1.629, 7.833, 20.359], [-7.087, 6.739, 20.36], [-5.994, 8.921, 20.358], [-6.001, 3.468, 20.355], [-4.908, 5.65, 20.352], [-0.55, 8.921, 20.349], [-3.823, 2.384, 20.354], [0.546, 5.653, 20.355], [-0.546, 3.47, 20.358], [-4.903, 11.098, 20.359], [-8.175, 4.563, 20.363], [-3.817, 7.828, 20.347], [-5.454, 7.281, 21.537], [-4.37, 4.015, 21.537], [-1.082, 5.1, 21.533], [0.001, 1.836, 21.549], [-3.278, 11.647, 21.544], [-2.185, 8.373, 21.532], [1.085, 9.47, 21.538], [2.184, 6.198, 21.54], [-3.827, 7.826, 22.712], [-3.828, 2.384, 22.725], [-2.723, 4.548, 22.704], [1.647, 7.839, 22.725], [0.561, 5.638, 22.722], [-8.181, 4.562, 22.752], [-7.08, 6.731, 22.751], [-2.745, 10.01, 22.722], [-6.014, 3.479, 22.739], [-1.629, 6.734, 22.695], [-0.553, 8.926, 22.712], [-0.529, 3.467, 22.734], [-1.635, 1.297, 22.736], [-5.988, 8.914, 22.731], [-4.909, 11.11, 22.74], [-4.927, 5.644, 22.728]]}, "structure_relaxed_in_r2scan": {"lattice_angstrom": [[4.358, 8.716, 0.0], [-8.716, 4.358, 0.0], [0.142, 0.369, 40.621]], "species": ["Sc", "Sc", "Sc", "Sc", "Sc", "Sc", "Sc", "Sc", "H", "H", "H", "H", "H", "H", "H", "H", "H", "H", "H", "H", "H", "H", "H", "H", "Sc", "Sc", "Sc", "Sc", "Sc", "Sc", "Sc", "Sc", "Sb", "Sb", "Sb", "Sb", "Sb", "Sb", "Sb", "Al", "Al", "Al", "Al", "Al", "Sb", "Sb", "Sb", "Sb", "Sb", "Ga", "Ga", "Ga", "Ga", "Ga", "Sb", "Sb", "Sb", "Sb", "Sb", "Al", "Al", "Al", "Al", "Al", "Sb", "Sb", "Sb", "Sb", "Sb", "Ga", "Ga", "Ga", "Ga", "Ga", "Sb", "Sb", "Sb", "Sb", "Sb", "Al", "Al", "Al", "Al", "Al", "Sb", "Sb", "Sb", "Sb", "Sb", "Ga", "Ga", "Ga", "Ga", "Ga", "Sb", "Sb", "Sb", "Sb", "Sb", "Al", "Al", "Al", "Al", "Al", "Sb", "Sb", "Sb", "Sb", "Sb", "Ga", "Ga", "Ga", "Ga", "Sc", "Ga", "Sb", "Sb", "Sb", "Sb", "Sb", "Sb", "Sc", "Sc", "Sc", "Sc", "Sc", "Sc", "Sc", "Sc", "H", "H", "H", "H", "H", "H", "H", "H", "H", "H", "H", "H", "H", "H", "H", "H", "Sc", "Sc", "Sc", "Sc", "Sc", "Sc", "Sc", "Sc", "H", "H", "H", "H", "H", "H", "H", "H", "H", "H", "H", "H", "H", "H", "H", "H", "Sc", "Sc", "Sc", "Sc", "Sc", "Sc", "Sc", "Sc", "H", "H", "H", "H", "H", "H", "H", "H", "H", "H", "H", "H", "H", "H", "H", "H", "Sc", "Sc", "Sc", "Sc", "Sc", "Sc", "Sc", "Sc", "H", "H", "H", "H", "H", "H", "H", "H", "H", "H", "H", "H", "H", "H", "H", "H"], "cartesian_positions_angstrom": [[-3.412, 5.804, -16.864], [-2.31, 2.559, -16.812], [-4.519, 9.096, -16.796], [-0.108, 6.915, -16.804], [-1.271, 10.212, -16.813], [0.98, 3.628, -16.788], [3.129, 8.031, -16.787], [-6.698, 4.743, -16.805], [-1.737, 6.315, -15.723], [-0.729, 8.557, -15.7], [-4.023, 7.42, -15.62], [0.558, 5.325, -15.617], [-2.833, 4.195, -15.619], [-4.017, 2.041, -15.627], [-0.613, 3.036, -15.561], [-2.895, 9.654, -15.594], [-5.083, 5.307, -15.581], [1.473, 7.539, -15.59], [-5.026, 10.782, -15.548], [-6.114, 8.57, -15.511], [-1.853, 11.803, -15.564], [-1.801, 0.925, -15.519], [-3.985, 12.881, -15.485], [-7.222, 6.349, -15.466], [-2.311, 7.926, -14.698], [-1.07, 4.767, -14.616], [-4.553, 3.67, -14.557], [0.75, 9.128, -14.515], [2.078, 6.004, -14.423], [-3.423, 11.221, -14.368], [-0.169, 1.404, -14.356], [-5.56, 6.89, -14.357], [-2.423, 2.754, -12.919], [-3.131, 5.728, -12.914], [-4.445, 8.994, -12.616], [-6.643, 4.482, -12.552], [1.088, 4.048, -12.553], [2.581, 8.288, -12.459], [-1.412, 9.098, -12.255], [2.272, 6.115, -10.96], [-6.655, 6.546, -10.832], [-2.13, 11.138, -10.744], [-2.198, 6.93, -10.742], [-2.193, 1.624, -10.591], [0.056, 6.486, -9.342], [-4.42, 6.634, -9.258], [-4.362, 10.874, -9.252], [-0.008, 2.1, -9.165], [-4.358, 2.216, -9.141], [-4.339, 4.438, -7.681], [-4.361, 8.745, -7.664], [-0.003, -0.067, -7.658], [-0.013, 4.366, -7.707], [-0.011, 8.66, -7.707], [-6.537, 4.358, -6.152], [2.179, 4.358, -6.152], [2.179, 8.716, -6.152], [-2.179, 4.358, -6.152], [-2.179, 8.716, -6.152], [-2.179, 10.896, -4.608], [-6.537, 6.537, -4.608], [2.179, 6.537, -4.608], [-2.179, 2.179, -4.608], [-2.179, 6.537, -4.608], [-4.358, 2.179, -3.064], [-4.358, 6.537, -3.064], [-4.358, 10.896, -3.064], [0.0, 2.179, -3.064], [0.0, 6.537, -3.064], [-4.358, 4.358, -1.532], [-4.358, 8.716, -1.532], [0.0, 0.0, -1.532], [0.0, 4.358, -1.532], [0.0, 8.716, -1.532], [-6.537, 4.358, 0.0], [2.179, 4.358, 0.0], [2.179, 8.716, 0.0], [-2.179, 4.358, 0.0], [-2.179, 8.716, 0.0], [-2.179, 10.896, 1.544], [-6.537, 6.537, 1.544], [2.179, 6.537, 1.544], [-2.179, 2.179, 1.544], [-2.179, 6.537, 1.544], [-4.358, 2.179, 3.088], [-4.358, 6.537, 3.088], [-4.358, 10.896, 3.088], [0.0, 2.179, 3.088], [0.0, 6.537, 3.088], [-4.358, 4.358, 4.62], [-4.358, 8.716, 4.62], [0.0, 0.0, 4.62], [0.0, 4.358, 4.62], [0.0, 8.716, 4.62], [-6.537, 4.358, 6.152], [2.179, 4.358, 6.152], [2.179, 8.716, 6.152], [-2.179, 4.358, 6.152], [-2.179, 8.716, 6.152], [-2.34, 10.893, 7.728], [-6.624, 6.55, 7.695], [2.281, 6.548, 7.823], [-2.167, 2.138, 7.682], [-2.131, 6.569, 7.632], [-0.078, 10.833, 9.072], [-4.348, 6.422, 9.067], [-0.009, 6.552, 9.247], [-0.049, 2.034, 9.302], [-4.295, 10.923, 9.642], [-1.093, 4.367, 10.272], [-3.573, 4.249, 10.329], [-4.253, 8.45, 10.698], [-0.186, 8.776, 10.712], [-0.024, 2.073, 12.147], [-3.754, 12.083, 12.355], [-2.218, 8.541, 12.507], [-5.886, 7.414, 12.65], [1.607, 9.444, 12.599], [2.276, 6.355, 12.611], [-4.482, 3.968, 12.795], [-0.94, 4.827, 12.9], [-3.296, 6.195, 14.319], [0.045, 7.289, 14.384], [-1.124, 10.564, 14.408], [-6.621, 5.075, 14.431], [-4.363, 9.537, 14.425], [3.386, 8.363, 14.606], [-2.206, 2.875, 14.606], [1.098, 4.03, 14.704], [-1.644, 6.753, 15.484], [-0.545, 8.908, 15.508], [-3.808, 7.837, 15.497], [-4.918, 5.674, 15.529], [-2.722, 9.996, 15.552], [-6.003, 3.463, 15.561], [-2.755, 4.606, 15.573], [1.634, 7.843, 15.597], [-3.878, 2.341, 15.606], [0.533, 5.732, 15.632], [-4.876, 11.07, 15.652], [-7.047, 6.703, 15.654], [-8.11, 4.552, 15.69], [-5.922, 8.961, 15.643], [-1.647, 1.254, 15.673], [-0.581, 3.48, 15.698], [-2.178, 8.368, 16.785], [-3.243, 11.622, 16.818], [-4.366, 4.024, 16.805], [-1.11, 5.124, 16.83], [-5.427, 7.288, 16.827], [0.002, 1.838, 16.81], [1.071, 9.462, 16.846], [2.184, 6.212, 16.848], [-5.987, 3.478, 17.971], [-1.645, 6.756, 17.962], [-0.566, 8.912, 17.96], [-0.554, 3.481, 17.988], [-1.639, 1.29, 17.986], [-5.976, 8.925, 17.976], [-4.888, 11.1, 17.984], [-4.901, 5.65, 17.957], [-3.797, 7.834, 17.955], [-3.826, 2.393, 17.969], [-2.741, 4.572, 17.968], [1.63, 7.835, 17.984], [0.534, 5.665, 17.978], [-8.16, 4.555, 17.981], [-7.069, 6.735, 17.979], [-2.718, 9.991, 17.965], [-4.352, 9.458, 19.138], [-3.271, 6.199, 19.142], [-0.008, 7.291, 19.134], [1.094, 4.025, 19.116], [-6.527, 5.109, 19.144], [-1.09, 10.551, 19.128], [-2.192, 2.936, 19.126], [3.264, 8.376, 19.14], [-2.72, 10.015, 20.324], [-2.723, 4.565, 20.32], [-1.628, 6.742, 20.325], [-1.629, 1.302, 20.319], [1.626, 7.832, 20.326], [-7.092, 6.744, 20.314], [-5.994, 8.923, 20.321], [-5.998, 3.466, 20.321], [-4.903, 5.651, 20.317], [-0.551, 8.922, 20.328], [-3.826, 2.387, 20.322], [0.545, 5.658, 20.324], [-0.541, 3.468, 20.312], [-4.898, 11.099, 20.317], [-8.172, 4.569, 20.314], [-3.812, 7.833, 20.321], [-5.452, 7.287, 21.49], [-4.362, 4.021, 21.503], [-1.081, 5.093, 21.509], [-0.001, 1.84, 21.504], [-3.282, 11.652, 21.5], [-2.191, 8.377, 21.515], [1.093, 9.48, 21.499], [2.192, 6.196, 21.493], [-3.836, 7.833, 22.658], [-3.816, 2.388, 22.659], [-2.718, 4.544, 22.644], [1.655, 7.842, 22.657], [0.573, 5.636, 22.66], [-8.18, 4.566, 22.676], [-7.077, 6.739, 22.671], [-2.752, 10.017, 22.653], [-6.014, 3.492, 22.656], [-1.623, 6.736, 22.634], [-0.543, 8.932, 22.643], [-0.525, 3.466, 22.673], [-1.634, 1.3, 22.669], [-5.987, 8.918, 22.667], [-4.91, 11.111, 22.682], [-4.929, 5.656, 22.659]]}}, {"contact_face": "(111)", "contact_strains_percent": [5.7, 1.7], "area_angstrom2": 95.0, "formula": "H84Al20Ga20Sb45Sc46", "electron_barrier_eV": 0.28, "hole_barrier_eV": 0.57, "interface_energy_J_per_m2": 0.48, "rough_electron_barriers_at_the_semiconductors_upper_and_lower_faces_from_the_field_in_its_middle_eV": [0.15, 0.41], "k_mesh": [4, 2, 1], "largest_force_eV_per_angstrom": 0.099, "relaxation_settled": true, "thickest_mixed_layer_angstrom": 0.4, "contact_atoms": 130, "contact_atoms_over_3.6_angstrom_from_the_semiconductors": 85, "structure_from_the_learned_potential": {"lattice_angstrom": [[4.358, 4.358, 0.0], [-13.075, 8.716, 0.0], [-0.934, 4.209, 40.04]], "species": ["H", "H", "H", "H", "H", "H", "H", "H", "H", "H", "H", "H", "H", "H", "H", "H", "H", "H", "H", "Sc", "Sc", "Sc", "Sc", "Sc", "Sc", "Sc", "Sc", "Sc", "H", "H", "H", "H", "Sb", "Sb", "Sb", "Sb", "Sb", "Al", "Al", "Al", "Al", "Al", "Sb", "Sb", "Sb", "Sb", "Sb", "Ga", "Ga", "Ga", "Ga", "Ga", "Sb", "Sb", "Sb", "Sb", "Sb", "Al", "Al", "Al", "Al", "Al", "Sb", "Sb", "Sb", "Sb", "Sb", "Ga", "Ga", "Ga", "Ga", "Ga", "Sb", "Sb", "Sb", "Sb", "Sb", "Al", "Al", "Al", "Al", "Al", "Sb", "Sb", "Sb", "Sb", "Sb", "Ga", "Ga", "Ga", "Ga", "Ga", "Sb", "Sb", "Sb", "Sb", "Sb", "Al", "Al", "Al", "Al", "Al", "Sb", "Sb", "Sb", "Sb", "Sb", "Ga", "Ga", "Ga", "Ga", "Ga", "Sc", "Sb", "Sb", "Sb", "Sb", "Sb", "H", "H", "H", "H", "H", "Sc", "Sc", "Sc", "Sc", "Sc", "Sc", "Sc", "Sc", "Sc", "H", "H", "H", "H", "H", "H", "H", "H", "H", "H", "H", "H", "H", "H", "H", "H", "H", "H", "H", "H", "Sc", "Sc", "Sc", "Sc", "Sc", "Sc", "Sc", "Sc", "Sc", "H", "H", "H", "H", "H", "H", "H", "H", "H", "H", "H", "H", "H", "H", "H", "H", "H", "H", "Sc", "Sc", "Sc", "Sc", "Sc", "Sc", "Sc", "Sc", "Sc", "H", "H", "H", "H", "H", "H", "H", "H", "H", "H", "H", "H", "H", "H", "H", "H", "H", "H", "Sc", "Sc", "Sc", "Sc", "Sc", "Sc", "Sc", "Sc", "Sc"], "cartesian_positions_angstrom": [[-1.474, 1.219, -16.556], [-8.751, 8.443, -16.505], [-5.317, 9.406, -16.512], [-3.911, 3.6, -16.519], [-6.303, 6.045, -16.511], [-2.93, 6.968, -16.514], [-0.474, 4.58, -16.512], [1.911, 2.142, -16.49], [-7.778, 11.84, -16.468], [-10.721, 8.9, -15.204], [1.549, 4.078, -15.189], [-3.274, 8.888, -15.173], [-6.802, 8.04, -15.159], [-1.973, 3.241, -15.161], [-4.392, 5.494, -15.108], [0.332, 0.671, -15.093], [-1.028, 6.482, -15.078], [-10.26, 6.845, -15.015], [-9.161, 10.45, -14.969], [-1.509, 1.365, -14.541], [-8.816, 8.375, -14.462], [-3.973, 3.567, -14.484], [-5.116, 9.35, -14.463], [-6.316, 6.178, -14.471], [-2.967, 6.904, -14.476], [-0.283, 4.561, -14.457], [1.854, 2.078, -14.431], [-7.804, 11.897, -14.407], [-4.811, 7.416, -13.974], [0.949, 6.101, -13.951], [-0.026, 2.618, -13.909], [-8.231, 6.515, -13.885], [-6.37, 4.29, -12.347], [-2.216, 4.499, -12.346], [2.408, 4.128, -12.307], [-6.882, 8.868, -12.286], [-10.771, 8.743, -12.226], [-2.165, 2.168, -10.909], [-6.555, 6.599, -10.85], [-6.576, 10.936, -10.675], [-2.185, 6.565, -10.686], [-10.859, 10.839, -10.617], [0.052, 6.52, -9.266], [-0.048, 2.188, -9.253], [-8.697, 6.502, -9.245], [-4.403, 6.568, -9.243], [-8.701, 10.909, -9.108], [-8.707, 8.674, -7.679], [-4.354, 4.357, -7.718], [-4.363, 8.715, -7.68], [-0.012, 0.041, -7.663], [-0.0, 4.359, -7.7], [-10.896, 8.716, -6.152], [-6.537, 4.358, -6.152], [-6.537, 8.716, -6.152], [2.179, 4.358, -6.152], [-2.179, 4.358, -6.152], [-6.537, 10.896, -4.608], [-2.179, 6.537, -4.608], [-6.537, 6.537, -4.608], [-10.896, 10.896, -4.608], [-2.179, 2.179, -4.608], [-8.716, 6.537, -3.064], [0.0, 6.537, -3.064], [-4.358, 6.537, -3.064], [-8.716, 10.896, -3.064], [0.0, 2.179, -3.064], [-8.716, 8.716, -1.532], [-4.358, 4.358, -1.532], [-4.358, 8.716, -1.532], [0.0, 0.0, -1.532], [0.0, 4.358, -1.532], [-10.896, 8.716, 0.0], [-6.537, 4.358, 0.0], [-6.537, 8.716, 0.0], [2.179, 4.358, 0.0], [-2.179, 4.358, 0.0], [-6.537, 10.896, 1.544], [-2.179, 6.537, 1.544], [-6.537, 6.537, 1.544], [-10.896, 10.896, 1.544], [-2.179, 2.179, 1.544], [-8.716, 6.537, 3.088], [0.0, 6.537, 3.088], [-4.358, 6.537, 3.088], [-8.716, 10.896, 3.088], [0.0, 2.179, 3.088], [-8.716, 8.716, 4.62], [-4.358, 4.358, 4.62], [-4.358, 8.716, 4.62], [0.0, 0.0, 4.62], [0.0, 4.358, 4.62], [-10.896, 8.716, 6.152], [-6.537, 4.358, 6.152], [-6.537, 8.716, 6.152], [2.179, 4.358, 6.152], [-2.179, 4.358, 6.152], [-6.579, 10.914, 7.649], [-2.14, 6.53, 7.686], [-6.478, 6.525, 7.657], [-10.942, 10.899, 7.701], [-2.192, 2.174, 7.713], [-8.711, 6.566, 9.113], [-8.725, 11.101, 9.211], [-4.326, 6.351, 9.224], [-0.026, 2.156, 9.288], [-0.013, 6.526, 9.294], [-4.381, 8.536, 10.583], [-8.638, 8.961, 10.624], [-0.03, 4.334, 10.78], [-4.392, 4.262, 10.94], [-0.053, 0.073, 10.968], [-8.731, 6.574, 12.033], [-10.738, 8.82, 12.308], [-2.347, 8.781, 12.333], [-6.475, 8.683, 12.377], [-2.118, 4.155, 12.464], [2.013, 4.305, 12.466], [-8.416, 6.803, 13.974], [-9.128, 10.725, 14.093], [-4.403, 5.885, 14.043], [-0.903, 6.857, 14.098], [0.463, 1.032, 14.159], [1.986, 2.344, 14.575], [-2.853, 7.113, 14.6], [-6.306, 6.404, 14.586], [-0.374, 5.004, 14.624], [-1.375, 1.631, 14.623], [-7.854, 12.183, 14.652], [-8.716, 8.826, 14.686], [-3.979, 3.977, 14.644], [-5.291, 9.794, 14.836], [0.055, 3.052, 15.221], [-4.789, 7.838, 15.26], [1.047, 6.411, 15.266], [3.348, 3.963, 15.295], [-7.238, 10.268, 15.328], [-5.858, 4.427, 15.308], [-2.374, 5.299, 15.334], [-10.635, 9.234, 15.359], [-7.193, 7.902, 15.574], [-9.585, 7.26, 15.721], [-7.84, 5.578, 15.683], [-2.876, 7.314, 16.671], [1.951, 2.492, 16.668], [-1.411, 1.558, 16.67], [-0.426, 4.938, 16.67], [-7.74, 12.199, 16.692], [-3.862, 3.945, 16.681], [-6.169, 6.363, 16.709], [-8.711, 8.905, 16.752], [-5.387, 9.682, 16.82], [-4.796, 7.771, 17.415], [-5.771, 4.411, 17.39], [-7.291, 10.281, 17.445], [-8.196, 6.875, 17.284], [3.387, 3.969, 17.384], [-10.658, 9.312, 17.419], [1.01, 6.378, 17.372], [0.03, 3.004, 17.367], [-2.378, 5.383, 17.382], [-0.941, 6.842, 18.043], [-1.91, 3.459, 18.038], [-3.372, 9.277, 18.017], [-4.328, 5.856, 18.051], [-10.148, 7.342, 18.04], [-6.786, 8.281, 18.028], [0.487, 1.054, 18.053], [-9.212, 10.746, 18.069], [1.469, 4.436, 18.04], [-4.82, 7.825, 19.433], [-5.786, 4.434, 19.432], [-7.242, 10.248, 19.456], [-8.212, 6.853, 19.373], [3.406, 3.965, 19.452], [-10.634, 9.283, 19.454], [1.002, 6.369, 19.44], [0.026, 2.989, 19.438], [-2.387, 5.397, 19.441], [-6.764, 8.301, 20.103], [-3.366, 9.278, 20.093], [-9.19, 10.74, 20.124], [-10.148, 7.342, 20.106], [1.473, 4.437, 20.119], [0.499, 1.053, 20.122], [-0.942, 6.851, 20.103], [-1.91, 3.461, 20.112], [-4.33, 5.882, 20.105], [-2.887, 7.336, 20.766], [-3.852, 3.939, 20.77], [-5.306, 9.756, 20.762], [-6.285, 6.362, 20.765], [-7.736, 12.182, 20.785], [-8.701, 8.778, 20.767], [-1.437, 1.523, 20.809], [1.948, 2.496, 20.804], [-0.466, 4.912, 20.785], [-6.752, 8.304, 22.172], [-3.363, 9.279, 22.168], [-9.182, 10.728, 22.186], [-10.143, 7.336, 22.168], [1.474, 4.432, 22.204], [0.508, 1.053, 22.205], [-0.939, 6.855, 22.168], [-1.905, 3.466, 22.188], [-4.334, 5.891, 22.165], [-8.68, 8.78, 22.824], [-5.308, 9.748, 22.827], [1.948, 2.47, 22.85], [-7.728, 12.185, 22.834], [-0.483, 4.914, 22.828], [-1.417, 1.548, 22.868], [-2.885, 7.359, 22.816], [-3.845, 3.942, 22.821], [-6.282, 6.362, 22.829]]}, "structure_relaxed_in_r2scan": {"lattice_angstrom": [[4.358, 4.358, 0.0], [-13.075, 8.716, 0.0], [-0.957, 4.189, 39.973]], "species": ["H", "H", "H", "H", "H", "H", "H", "H", "H", "H", "H", "H", "H", "H", "H", "H", "H", "H", "H", "Sc", "Sc", "Sc", "Sc", "Sc", "Sc", "Sc", "Sc", "Sc", "H", "H", "H", "H", "Sb", "Sb", "Sb", "Sb", "Sb", "Al", "Al", "Al", "Al", "Al", "Sb", "Sb", "Sb", "Sb", "Sb", "Ga", "Ga", "Ga", "Ga", "Ga", "Sb", "Sb", "Sb", "Sb", "Sb", "Al", "Al", "Al", "Al", "Al", "Sb", "Sb", "Sb", "Sb", "Sb", "Ga", "Ga", "Ga", "Ga", "Ga", "Sb", "Sb", "Sb", "Sb", "Sb", "Al", "Al", "Al", "Al", "Al", "Sb", "Sb", "Sb", "Sb", "Sb", "Ga", "Ga", "Ga", "Ga", "Ga", "Sb", "Sb", "Sb", "Sb", "Sb", "Al", "Al", "Al", "Al", "Al", "Sb", "Sb", "Sb", "Sb", "Sb", "Ga", "Ga", "Ga", "Ga", "Ga", "Sc", "Sb", "Sb", "Sb", "Sb", "Sb", "H", "H", "H", "H", "H", "Sc", "Sc", "Sc", "Sc", "Sc", "Sc", "Sc", "Sc", "Sc", "H", "H", "H", "H", "H", "H", "H", "H", "H", "H", "H", "H", "H", "H", "H", "H", "H", "H", "H", "H", "Sc", "Sc", "Sc", "Sc", "Sc", "Sc", "Sc", "Sc", "Sc", "H", "H", "H", "H", "H", "H", "H", "H", "H", "H", "H", "H", "H", "H", "H", "H", "H", "H", "Sc", "Sc", "Sc", "Sc", "Sc", "Sc", "Sc", "Sc", "Sc", "H", "H", "H", "H", "H", "H", "H", "H", "H", "H", "H", "H", "H", "H", "H", "H", "H", "H", "Sc", "Sc", "Sc", "Sc", "Sc", "Sc", "Sc", "Sc", "Sc"], "cartesian_positions_angstrom": [[-1.474, 1.22, -16.558], [-8.738, 8.451, -16.484], [-5.325, 9.408, -16.502], [-3.911, 3.607, -16.528], [-6.305, 6.047, -16.529], [-2.931, 6.973, -16.519], [-0.479, 4.58, -16.51], [1.911, 2.152, -16.47], [-7.795, 11.834, -16.439], [-10.717, 8.884, -15.275], [1.552, 4.07, -15.168], [-3.269, 8.876, -15.164], [-6.804, 8.043, -15.144], [-1.986, 3.263, -15.146], [-4.379, 5.504, -15.085], [0.339, 0.696, -15.052], [-1.028, 6.483, -15.046], [-10.255, 6.842, -14.962], [-9.155, 10.443, -14.9], [-1.536, 1.374, -14.576], [-8.807, 8.329, -14.46], [-3.993, 3.556, -14.514], [-5.101, 9.319, -14.482], [-6.333, 6.169, -14.522], [-2.994, 6.92, -14.513], [-0.273, 4.552, -14.472], [1.818, 2.108, -14.446], [-7.826, 11.919, -14.401], [-4.823, 7.398, -13.906], [0.93, 6.107, -13.903], [-0.052, 2.621, -13.897], [-8.235, 6.49, -13.867], [-6.355, 4.29, -12.355], [-2.225, 4.464, -12.347], [2.51, 4.12, -12.299], [-6.879, 8.873, -12.278], [-10.77, 8.756, -12.24], [-2.149, 2.15, -10.915], [-6.561, 6.59, -10.87], [-6.586, 10.941, -10.697], [-2.186, 6.548, -10.724], [-10.851, 10.841, -10.635], [0.05, 6.515, -9.272], [-0.038, 2.191, -9.239], [-8.702, 6.51, -9.245], [-4.401, 6.567, -9.249], [-8.702, 10.906, -9.098], [-8.705, 8.676, -7.678], [-4.353, 4.356, -7.729], [-4.364, 8.714, -7.688], [-0.01, 0.04, -7.663], [0.002, 4.367, -7.7], [-10.896, 8.716, -6.152], [-6.537, 4.358, -6.152], [-6.537, 8.716, -6.152], [2.179, 4.358, -6.152], [-2.179, 4.358, -6.152], [-6.537, 10.896, -4.608], [-2.179, 6.537, -4.608], [-6.537, 6.537, -4.608], [-10.896, 10.896, -4.608], [-2.179, 2.179, -4.608], [-8.716, 6.537, -3.064], [0.0, 6.537, -3.064], [-4.358, 6.537, -3.064], [-8.716, 10.896, -3.064], [0.0, 2.179, -3.064], [-8.716, 8.716, -1.532], [-4.358, 4.358, -1.532], [-4.358, 8.716, -1.532], [0.0, 0.0, -1.532], [0.0, 4.358, -1.532], [-10.896, 8.716, 0.0], [-6.537, 4.358, 0.0], [-6.537, 8.716, 0.0], [2.179, 4.358, 0.0], [-2.179, 4.358, 0.0], [-6.537, 10.896, 1.544], [-2.179, 6.537, 1.544], [-6.537, 6.537, 1.544], [-10.896, 10.896, 1.544], [-2.179, 2.179, 1.544], [-8.716, 6.537, 3.088], [0.0, 6.537, 3.088], [-4.358, 6.537, 3.088], [-8.716, 10.896, 3.088], [0.0, 2.179, 3.088], [-8.716, 8.716, 4.62], [-4.358, 4.358, 4.62], [-4.358, 8.716, 4.62], [0.0, 0.0, 4.62], [0.0, 4.358, 4.62], [-10.896, 8.716, 6.152], [-6.537, 4.358, 6.152], [-6.537, 8.716, 6.152], [2.179, 4.358, 6.152], [-2.179, 4.358, 6.152], [-6.577, 10.91, 7.656], [-2.123, 6.535, 7.695], [-6.467, 6.527, 7.664], [-10.933, 10.895, 7.714], [-2.178, 2.174, 7.732], [-8.702, 6.576, 9.062], [-8.722, 11.058, 9.23], [-4.303, 6.384, 9.221], [-0.008, 2.173, 9.307], [0.005, 6.527, 9.302], [-4.348, 8.588, 10.587], [-8.607, 8.891, 10.644], [0.002, 4.348, 10.846], [-4.373, 4.288, 10.934], [-0.038, 0.056, 10.971], [-8.667, 6.55, 12.087], [-10.734, 8.733, 12.345], [-2.277, 8.786, 12.354], [-6.418, 8.651, 12.465], [-2.12, 4.125, 12.482], [2.07, 4.275, 12.494], [-8.418, 6.826, 13.978], [-9.13, 10.744, 14.117], [-4.392, 5.892, 14.086], [-0.892, 6.862, 14.086], [0.435, 1.061, 14.116], [1.99, 2.312, 14.628], [-2.827, 7.115, 14.626], [-6.284, 6.397, 14.62], [-0.402, 5.034, 14.694], [-1.382, 1.661, 14.688], [-7.916, 12.237, 14.732], [-8.72, 8.836, 14.71], [-3.999, 3.99, 14.708], [-5.297, 9.841, 14.864], [0.046, 3.054, 15.222], [-4.793, 7.853, 15.271], [1.029, 6.406, 15.264], [3.295, 3.993, 15.321], [-7.25, 10.301, 15.316], [-5.875, 4.425, 15.326], [-2.358, 5.303, 15.348], [-10.662, 9.208, 15.37], [-7.148, 7.956, 15.597], [-9.544, 7.268, 15.742], [-7.844, 5.576, 15.7], [-2.886, 7.329, 16.679], [1.953, 2.5, 16.684], [-1.418, 1.57, 16.707], [-0.431, 4.947, 16.702], [-7.751, 12.202, 16.735], [-3.864, 3.96, 16.708], [-6.174, 6.37, 16.718], [-8.712, 8.911, 16.756], [-5.378, 9.698, 16.84], [-4.802, 7.768, 17.427], [-5.763, 4.418, 17.395], [-7.308, 10.287, 17.458], [-8.184, 6.881, 17.316], [3.377, 3.97, 17.382], [-10.662, 9.336, 17.422], [1.0, 6.378, 17.368], [0.017, 3.003, 17.359], [-2.382, 5.396, 17.378], [-0.944, 6.835, 18.034], [-1.914, 3.457, 18.046], [-3.374, 9.276, 18.014], [-4.331, 5.85, 18.041], [-10.156, 7.348, 18.034], [-6.777, 8.298, 18.022], [0.47, 1.061, 18.054], [-9.227, 10.752, 18.066], [1.452, 4.441, 18.049], [-4.818, 7.828, 19.446], [-5.777, 4.435, 19.443], [-7.251, 10.263, 19.472], [-8.207, 6.865, 19.392], [3.4, 3.98, 19.456], [-10.648, 9.304, 19.462], [1.003, 6.375, 19.437], [0.018, 2.994, 19.435], [-2.386, 5.398, 19.439], [-6.772, 8.297, 20.08], [-3.374, 9.278, 20.067], [-9.202, 10.742, 20.11], [-10.154, 7.348, 20.083], [1.463, 4.428, 20.122], [0.491, 1.048, 20.116], [-0.958, 6.848, 20.086], [-1.922, 3.459, 20.103], [-4.33, 5.878, 20.092], [-2.901, 7.332, 20.74], [-3.873, 3.93, 20.748], [-5.328, 9.744, 20.74], [-6.297, 6.35, 20.75], [-7.748, 12.168, 20.763], [-8.712, 8.775, 20.744], [-1.46, 1.511, 20.798], [1.939, 2.483, 20.792], [-0.486, 4.911, 20.762], [-6.762, 8.296, 22.132], [-3.378, 9.283, 22.135], [-9.199, 10.729, 22.164], [-10.154, 7.332, 22.139], [1.46, 4.43, 22.183], [0.491, 1.051, 22.189], [-0.951, 6.852, 22.143], [-1.915, 3.456, 22.161], [-4.352, 5.891, 22.139], [-8.704, 8.763, 22.8], [-5.324, 9.737, 22.805], [1.93, 2.451, 22.844], [-7.756, 12.169, 22.812], [-0.517, 4.907, 22.801], [-1.422, 1.553, 22.859], [-2.914, 7.348, 22.79], [-3.869, 3.926, 22.804], [-6.296, 6.354, 22.818]]}}, {"contact_face": "(110)", "contact_strains_percent": [2.3, -3.5], "area_angstrom2": 95.0, "formula": "H93Al20Ga20Sb46Sc51", "electron_barrier_eV": 0.27, "hole_barrier_eV": 0.58, "interface_energy_J_per_m2": 0.77, "rough_electron_barriers_at_the_semiconductors_upper_and_lower_faces_from_the_field_in_its_middle_eV": [0.34, 0.2], "k_mesh": [4, 4, 1], "largest_force_eV_per_angstrom": 0.118, "relaxation_settled": true, "thickest_mixed_layer_angstrom": 0.6, "contact_atoms": 144, "contact_atoms_over_3.6_angstrom_from_the_semiconductors": 94, "structure_from_the_learned_potential": {"lattice_angstrom": [[4.358, 8.716, 0.0], [-8.716, 4.358, 0.0], [-0.009, 2.32, 40.72]], "species": ["H", "H", "Sc", "Sc", "Sc", "H", "H", "H", "H", "H", "H", "Sc", "H", "H", "H", "H", "Sc", "Sc", "H", "H", "H", "H", "H", "H", "Sc", "Sc", "H", "H", "H", "H", "Sc", "Sc", "Sc", "Sc", "Sb", "Sb", "Sc", "Sb", "Sb", "Sb", "Sb", "Al", "Al", "Al", "Al", "Al", "Sb", "Sb", "Sb", "Sb", "Sb", "Ga", "Ga", "Ga", "Ga", "Ga", "Sb", "Sb", "Sb", "Sb", "Sb", "Al", "Al", "Al", "Al", "Al", "Sb", "Sb", "Sb", "Sb", "Sb", "Ga", "Ga", "Ga", "Ga", "Ga", "Sb", "Sb", "Sb", "Sb", "Sb", "Al", "Al", "Al", "Al", "Al", "Sb", "Sb", "Sb", "Sb", "Sb", "Ga", "Ga", "Ga", "Ga", "Ga", "Sb", "Sb", "Sb", "Sb", "Sb", "Al", "Al", "Al", "Al", "Al", "Sb", "Sb", "Sb", "Sb", "Sb", "Ga", "Ga", "Ga", "Ga", "Ga", "Sb", "Sb", "Sb", "Sb", "Sc", "Sc", "Sb", "H", "Sc", "Sc", "H", "H", "H", "H", "Sc", "H", "H", "Sc", "Sc", "Sc", "H", "H", "H", "H", "H", "H", "H", "H", "Sc", "H", "Sc", "Sc", "Sc", "Sc", "Sc", "H", "H", "H", "H", "H", "H", "H", "Sc", "Sc", "Sc", "Sc", "Sc", "Sc", "H", "H", "H", "H", "H", "H", "H", "H", "H", "H", "H", "H", "Sc", "Sc", "Sc", "Sc", "Sc", "Sc", "H", "H", "H", "H", "H", "H", "H", "H", "H", "H", "H", "H", "Sc", "Sc", "Sc", "Sc", "Sc", "Sc", "H", "H", "H", "H", "H", "H", "H", "H", "H", "H", "H", "H", "Sc", "Sc", "Sc", "Sc", "Sc", "Sc", "H", "H", "H", "H", "H", "H", "H", "H", "H", "H", "H", "H"], "cartesian_positions_angstrom": [[-7.437, 3.954, -16.142], [-1.301, 9.128, -16.142], [-2.19, 10.899, -16.129], [3.633, 8.022, -16.102], [0.701, 9.415, -16.1], [-6.391, 6.199, -16.022], [-2.348, 6.883, -16.025], [-4.214, 10.522, -16.044], [-4.523, 2.558, -16.043], [-1.73, 1.129, -16.031], [1.704, 7.587, -16.031], [-4.37, 6.541, -16.015], [-5.205, 8.361, -15.947], [-3.531, 4.723, -15.944], [0.476, 5.466, -15.908], [-0.499, 3.253, -15.909], [1.487, 3.714, -15.824], [-1.51, 5.008, -15.824], [-0.08, 7.721, -15.474], [0.052, 0.993, -15.462], [-2.416, 3.249, -15.156], [2.387, 5.465, -15.142], [-2.664, 9.806, -14.542], [-6.077, 3.267, -14.532], [-7.012, 5.01, -14.484], [-1.724, 8.069, -14.485], [-4.986, 5.533, -14.32], [-3.748, 7.543, -14.322], [0.859, 2.461, -14.27], [-0.884, 6.261, -14.274], [1.081, 6.635, -14.288], [-1.109, 2.084, -14.285], [-4.168, 3.596, -14.276], [-4.568, 9.486, -14.274], [0.639, 9.514, -13.131], [3.687, 7.923, -13.13], [-4.363, 6.537, -12.53], [-1.981, 4.558, -12.506], [1.98, 4.164, -12.497], [-6.086, 4.265, -11.906], [-2.652, 8.83, -11.909], [-2.491, 2.292, -11.094], [2.496, 6.422, -11.083], [-2.036, 6.569, -10.65], [-6.68, 6.524, -10.635], [-2.18, 10.904, -10.39], [-0.249, 2.147, -9.362], [0.244, 6.572, -9.363], [-4.354, 6.539, -9.198], [-4.273, 2.138, -9.116], [-4.44, 10.942, -9.107], [-4.357, 4.352, -7.664], [-4.36, 8.725, -7.662], [-0.034, 0.088, -7.674], [-0.002, 4.358, -7.788], [0.033, 8.636, -7.677], [-6.537, 4.358, -6.152], [2.179, 4.358, -6.152], [2.179, 8.716, -6.152], [-2.179, 4.358, -6.152], [-2.179, 8.716, -6.152], [-2.179, 10.896, -4.608], [-6.537, 6.537, -4.608], [2.179, 6.537, -4.608], [-2.179, 2.179, -4.608], [-2.179, 6.537, -4.608], [-4.358, 2.179, -3.064], [-4.358, 6.537, -3.064], [-4.358, 10.896, -3.064], [0.0, 2.179, -3.064], [0.0, 6.537, -3.064], [-4.358, 4.358, -1.532], [-4.358, 8.716, -1.532], [0.0, 0.0, -1.532], [0.0, 4.358, -1.532], [0.0, 8.716, -1.532], [-6.537, 4.358, 0.0], [2.179, 4.358, 0.0], [2.179, 8.716, 0.0], [-2.179, 4.358, 0.0], [-2.179, 8.716, 0.0], [-2.179, 10.896, 1.544], [-6.537, 6.537, 1.544], [2.179, 6.537, 1.544], [-2.179, 2.179, 1.544], [-2.179, 6.537, 1.544], [-4.358, 2.179, 3.088], [-4.358, 6.537, 3.088], [-4.358, 10.896, 3.088], [0.0, 2.179, 3.088], [0.0, 6.537, 3.088], [-4.358, 4.358, 4.62], [-4.358, 8.716, 4.62], [0.0, 0.0, 4.62], [0.0, 4.358, 4.62], [0.0, 8.716, 4.62], [-6.537, 4.358, 6.152], [2.179, 4.358, 6.152], [2.179, 8.716, 6.152], [-2.179, 4.358, 6.152], [-2.179, 8.716, 6.152], [-2.172, 10.911, 7.66], [-6.536, 6.529, 7.717], [2.071, 6.532, 7.688], [-2.21, 2.192, 7.656], [-2.138, 6.519, 7.713], [-4.404, 10.985, 9.102], [-0.004, 10.808, 9.208], [-4.312, 6.346, 9.236], [-0.059, 2.352, 9.213], [-0.02, 6.48, 9.383], [-4.26, 8.704, 10.413], [-0.262, 0.177, 10.584], [-0.069, 8.704, 10.836], [-4.148, 4.033, 10.962], [0.189, 4.343, 11.018], [-6.67, 4.536, 11.944], [-2.368, 8.865, 12.234], [-6.128, 8.585, 12.26], [2.078, 8.729, 12.426], [-4.353, 11.278, 12.607], [-4.157, 6.138, 12.62], [-1.303, 4.561, 13.259], [-4.563, 4.936, 14.405], [-0.687, 1.568, 14.43], [1.418, 5.985, 14.452], [-5.158, 10.68, 14.452], [-4.164, 12.75, 14.457], [-3.546, 6.951, 14.485], [0.484, 7.829, 14.47], [-3.682, 3.069, 14.479], [-1.274, 11.385, 14.541], [-7.449, 6.318, 14.578], [-1.463, 7.356, 14.607], [-4.376, 8.808, 14.652], [-6.554, 4.49, 14.719], [-2.568, 1.573, 14.909], [-2.479, 8.939, 15.031], [-6.272, 8.799, 15.051], [-0.213, 6.212, 15.582], [1.983, 7.0, 16.146], [3.122, 9.232, 16.145], [-3.086, 4.078, 16.15], [-0.273, 2.675, 16.156], [1.111, 8.89, 16.172], [0.17, 10.695, 16.183], [-4.722, 11.761, 16.213], [-6.941, 7.4, 16.24], [-4.028, 5.921, 16.244], [-1.815, 10.308, 16.239], [-1.076, 4.555, 16.27], [-0.874, 8.46, 16.252], [-2.088, 6.346, 16.263], [-3.872, 9.935, 16.276], [-4.889, 7.739, 16.285], [-6.004, 5.594, 16.289], [0.896, 4.818, 16.281], [-2.746, 12.101, 16.287], [-6.554, 4.497, 17.957], [-4.372, 8.855, 17.988], [-0.738, 1.598, 17.917], [1.446, 5.96, 17.962], [-3.644, 3.057, 17.924], [-1.469, 7.413, 17.989], [-3.474, 7.021, 17.944], [-1.286, 11.375, 17.93], [-6.369, 8.491, 17.927], [-4.208, 12.832, 17.914], [-0.561, 5.596, 17.933], [1.619, 9.938, 17.877], [-1.633, 3.44, 17.921], [0.554, 7.794, 17.899], [-4.54, 4.879, 17.936], [-2.366, 9.227, 17.926], [-7.46, 6.339, 17.93], [-5.277, 10.693, 17.921], [-4.744, 11.766, 19.615], [-6.92, 7.412, 19.624], [1.078, 8.86, 19.615], [-1.105, 4.503, 19.631], [-1.827, 10.308, 19.621], [-4.008, 5.953, 19.629], [-6.011, 5.585, 19.614], [-3.833, 9.939, 19.628], [-0.208, 2.673, 19.608], [1.973, 7.029, 19.625], [-3.103, 4.123, 19.612], [-0.923, 8.477, 19.635], [0.182, 10.687, 19.603], [-2.001, 6.332, 19.64], [-2.738, 12.131, 19.612], [-4.914, 7.778, 19.635], [3.076, 9.239, 19.599], [0.902, 4.891, 19.629], [1.434, 5.962, 21.334], [-0.748, 1.595, 21.281], [-1.466, 7.404, 21.338], [-3.646, 3.049, 21.284], [-4.375, 8.861, 21.317], [-6.556, 4.501, 21.278], [-4.205, 12.839, 21.296], [-6.377, 8.501, 21.308], [1.607, 9.926, 21.307], [-0.565, 5.582, 21.339], [-1.289, 11.384, 21.295], [-3.465, 7.031, 21.326], [-2.372, 9.22, 21.31], [-4.546, 4.878, 21.306], [-5.282, 10.69, 21.319], [-7.459, 6.334, 21.296], [0.538, 7.782, 21.332], [-1.638, 3.433, 21.314], [-1.097, 4.514, 22.982], [1.062, 8.848, 22.977], [-4.016, 5.967, 22.975], [-1.848, 10.288, 22.942], [-6.906, 7.432, 22.942], [-4.737, 11.754, 22.97], [1.962, 7.025, 23.106], [-0.206, 2.692, 22.973], [-0.939, 8.442, 23.077], [-3.104, 4.14, 22.986], [-3.841, 9.924, 23.013], [-6.003, 5.594, 22.948], [-4.911, 7.796, 23.013], [-2.748, 12.125, 22.946], [0.904, 4.92, 23.076], [3.069, 9.221, 22.982], [-1.997, 6.336, 23.107], [0.17, 10.67, 22.972]]}, "structure_relaxed_in_r2scan": {"lattice_angstrom": [[4.358, 8.716, 0.0], [-8.716, 4.358, 0.0], [-0.018, 2.321, 40.669]], "species": ["H", "H", "Sc", "Sc", "Sc", "H", "H", "H", "H", "H", "H", "Sc", "H", "H", "H", "H", "Sc", "Sc", "H", "H", "H", "H", "H", "H", "Sc", "Sc", "H", "H", "H", "H", "Sc", "Sc", "Sc", "Sc", "Sb", "Sb", "Sc", "Sb", "Sb", "Sb", "Sb", "Al", "Al", "Al", "Al", "Al", "Sb", "Sb", "Sb", "Sb", "Sb", "Ga", "Ga", "Ga", "Ga", "Ga", "Sb", "Sb", "Sb", "Sb", "Sb", "Al", "Al", "Al", "Al", "Al", "Sb", "Sb", "Sb", "Sb", "Sb", "Ga", "Ga", "Ga", "Ga", "Ga", "Sb", "Sb", "Sb", "Sb", "Sb", "Al", "Al", "Al", "Al", "Al", "Sb", "Sb", "Sb", "Sb", "Sb", "Ga", "Ga", "Ga", "Ga", "Ga", "Sb", "Sb", "Sb", "Sb", "Sb", "Al", "Al", "Al", "Al", "Al", "Sb", "Sb", "Sb", "Sb", "Sb", "Ga", "Ga", "Ga", "Ga", "Ga", "Sb", "Sb", "Sb", "Sb", "Sc", "Sc", "Sb", "H", "Sc", "Sc", "H", "H", "H", "H", "Sc", "H", "H", "Sc", "Sc", "Sc", "H", "H", "H", "H", "H", "H", "H", "H", "Sc", "H", "Sc", "Sc", "Sc", "Sc", "Sc", "H", "H", "H", "H", "H", "H", "H", "Sc", "Sc", "Sc", "Sc", "Sc", "Sc", "H", "H", "H", "H", "H", "H", "H", "H", "H", "H", "H", "H", "Sc", "Sc", "Sc", "Sc", "Sc", "Sc", "H", "H", "H", "H", "H", "H", "H", "H", "H", "H", "H", "H", "Sc", "Sc", "Sc", "Sc", "Sc", "Sc", "H", "H", "H", "H", "H", "H", "H", "H", "H", "H", "H", "H", "Sc", "Sc", "Sc", "Sc", "Sc", "Sc", "H", "H", "H", "H", "H", "H", "H", "H", "H", "H", "H", "H"], "cartesian_positions_angstrom": [[-7.442, 3.927, -16.115], [-1.291, 9.148, -16.112], [-2.188, 10.895, -16.13], [3.646, 8.03, -16.118], [0.695, 9.402, -16.112], [-6.377, 6.195, -15.988], [-2.357, 6.881, -15.984], [-4.209, 10.534, -16.006], [-4.528, 2.539, -16.002], [-1.746, 1.106, -15.969], [1.729, 7.606, -15.972], [-4.366, 6.537, -16.002], [-5.192, 8.35, -15.91], [-3.541, 4.726, -15.906], [0.476, 5.456, -15.81], [-0.492, 3.262, -15.809], [1.504, 3.714, -15.8], [-1.52, 5.005, -15.797], [-0.128, 7.637, -15.57], [0.112, 1.084, -15.581], [-2.462, 3.157, -15.229], [2.441, 5.552, -15.218], [-2.652, 9.834, -14.532], [-6.084, 3.24, -14.532], [-7.001, 4.971, -14.492], [-1.732, 8.105, -14.489], [-4.981, 5.547, -14.306], [-3.752, 7.527, -14.305], [0.852, 2.41, -14.21], [-0.868, 6.306, -14.209], [1.1, 6.662, -14.286], [-1.116, 2.053, -14.285], [-4.21, 3.602, -14.293], [-4.526, 9.471, -14.295], [0.623, 9.558, -13.158], [3.721, 7.875, -13.164], [-4.366, 6.537, -12.606], [-2.0, 4.516, -12.519], [1.983, 4.199, -12.515], [-6.082, 4.281, -11.894], [-2.651, 8.792, -11.892], [-2.498, 2.269, -11.091], [2.497, 6.442, -11.089], [-2.05, 6.521, -10.655], [-6.673, 6.552, -10.651], [-2.18, 10.894, -10.412], [-0.241, 2.146, -9.352], [0.236, 6.574, -9.359], [-4.36, 6.535, -9.203], [-4.285, 2.139, -9.109], [-4.431, 10.933, -9.107], [-4.364, 4.359, -7.662], [-4.352, 8.713, -7.662], [-0.031, 0.078, -7.674], [-0.0, 4.362, -7.778], [0.03, 8.638, -7.675], [-6.537, 4.358, -6.152], [2.179, 4.358, -6.152], [2.179, 8.716, -6.152], [-2.179, 4.358, -6.152], [-2.179, 8.716, -6.152], [-2.179, 10.896, -4.608], [-6.537, 6.537, -4.608], [2.179, 6.537, -4.608], [-2.179, 2.179, -4.608], [-2.179, 6.537, -4.608], [-4.358, 2.179, -3.064], [-4.358, 6.537, -3.064], [-4.358, 10.896, -3.064], [0.0, 2.179, -3.064], [0.0, 6.537, -3.064], [-4.358, 4.358, -1.532], [-4.358, 8.716, -1.532], [0.0, 0.0, -1.532], [0.0, 4.358, -1.532], [0.0, 8.716, -1.532], [-6.537, 4.358, 0.0], [2.179, 4.358, 0.0], [2.179, 8.716, 0.0], [-2.179, 4.358, 0.0], [-2.179, 8.716, 0.0], [-2.179, 10.896, 1.544], [-6.537, 6.537, 1.544], [2.179, 6.537, 1.544], [-2.179, 2.179, 1.544], [-2.179, 6.537, 1.544], [-4.358, 2.179, 3.088], [-4.358, 6.537, 3.088], [-4.358, 10.896, 3.088], [0.0, 2.179, 3.088], [0.0, 6.537, 3.088], [-4.358, 4.358, 4.62], [-4.358, 8.716, 4.62], [0.0, 0.0, 4.62], [0.0, 4.358, 4.62], [0.0, 8.716, 4.62], [-6.537, 4.358, 6.152], [2.179, 4.358, 6.152], [2.179, 8.716, 6.152], [-2.179, 4.358, 6.152], [-2.179, 8.716, 6.152], [-2.106, 10.908, 7.656], [-6.538, 6.535, 7.707], [2.099, 6.534, 7.702], [-2.17, 2.188, 7.684], [-2.119, 6.518, 7.719], [-4.34, 10.987, 9.048], [0.041, 10.818, 9.24], [-4.324, 6.391, 9.18], [-0.018, 2.339, 9.259], [-0.001, 6.482, 9.409], [-4.25, 8.728, 10.375], [-0.139, 0.109, 10.578], [-0.034, 8.712, 10.885], [-4.057, 4.136, 10.89], [0.206, 4.348, 11.098], [-6.548, 4.408, 11.952], [-2.395, 8.838, 12.23], [-6.066, 8.638, 12.25], [2.2, 8.744, 12.343], [-4.28, 11.313, 12.795], [-4.158, 6.164, 12.711], [-1.348, 4.6, 13.346], [-4.604, 4.967, 14.418], [-0.776, 1.561, 14.528], [1.404, 5.967, 14.552], [-5.215, 10.689, 14.522], [-4.179, 12.734, 14.451], [-3.562, 6.95, 14.521], [0.463, 7.821, 14.483], [-3.727, 3.074, 14.637], [-1.297, 11.393, 14.62], [-7.51, 6.309, 14.606], [-1.491, 7.368, 14.692], [-4.385, 8.814, 14.702], [-6.592, 4.496, 14.776], [-2.755, 1.399, 14.703], [-2.472, 8.987, 15.012], [-6.303, 8.707, 14.99], [-0.194, 6.314, 15.767], [1.973, 7.02, 16.186], [3.074, 9.221, 16.172], [-3.095, 4.122, 16.213], [-0.272, 2.691, 16.2], [1.066, 8.914, 16.252], [0.149, 10.708, 16.249], [-4.726, 11.757, 16.266], [-6.959, 7.38, 16.284], [-4.058, 5.935, 16.305], [-1.853, 10.326, 16.293], [-1.081, 4.542, 16.356], [-0.915, 8.476, 16.287], [-2.118, 6.34, 16.293], [-3.891, 9.932, 16.32], [-4.913, 7.741, 16.318], [-6.028, 5.598, 16.318], [0.901, 4.822, 16.257], [-2.766, 12.113, 16.334], [-6.57, 4.495, 17.981], [-4.39, 8.851, 18.025], [-0.754, 1.597, 17.917], [1.436, 5.956, 18.005], [-3.664, 3.057, 17.947], [-1.498, 7.416, 18.038], [-3.493, 7.015, 17.966], [-1.308, 11.381, 17.985], [-6.389, 8.489, 17.948], [-4.228, 12.831, 17.955], [-0.578, 5.59, 17.979], [1.597, 9.932, 17.943], [-1.652, 3.441, 17.961], [0.53, 7.787, 17.937], [-4.561, 4.88, 17.984], [-2.388, 9.227, 17.965], [-7.474, 6.324, 17.974], [-5.295, 10.692, 17.941], [-4.766, 11.762, 19.642], [-6.934, 7.419, 19.63], [1.055, 8.853, 19.626], [-1.108, 4.505, 19.651], [-1.839, 10.297, 19.642], [-4.01, 5.953, 19.653], [-6.029, 5.575, 19.633], [-3.847, 9.947, 19.637], [-0.231, 2.661, 19.614], [1.954, 7.019, 19.648], [-3.119, 4.111, 19.632], [-0.943, 8.469, 19.667], [0.171, 10.699, 19.626], [-2.009, 6.338, 19.671], [-2.75, 12.14, 19.632], [-4.929, 7.77, 19.645], [3.068, 9.252, 19.613], [0.892, 4.9, 19.653], [1.422, 5.959, 21.351], [-0.759, 1.595, 21.301], [-1.476, 7.402, 21.363], [-3.656, 3.048, 21.314], [-4.384, 8.858, 21.284], [-6.567, 4.501, 21.295], [-4.219, 12.836, 21.301], [-6.385, 8.5, 21.311], [1.593, 9.917, 21.306], [-0.577, 5.578, 21.343], [-1.302, 11.383, 21.295], [-3.476, 7.032, 21.338], [-2.385, 9.218, 21.318], [-4.554, 4.878, 21.31], [-5.294, 10.685, 21.33], [-7.47, 6.335, 21.288], [0.526, 7.784, 21.334], [-1.646, 3.442, 21.317], [-1.097, 4.514, 22.958], [1.047, 8.845, 22.949], [-4.045, 5.974, 22.963], [-1.866, 10.293, 22.937], [-6.906, 7.425, 22.932], [-4.724, 11.744, 22.956], [1.96, 7.021, 23.101], [-0.212, 2.694, 22.942], [-0.957, 8.429, 23.09], [-3.114, 4.143, 22.981], [-3.852, 9.909, 22.985], [-6.016, 5.601, 22.921], [-4.92, 7.808, 22.984], [-2.755, 12.117, 22.922], [0.907, 4.933, 23.084], [3.062, 9.216, 22.974], [-2.012, 6.337, 23.105], [0.158, 10.662, 22.948]]}}], "notes_on_the_results": {"notes": ["in cells 1, 2 and 3 the two interfaces together are rich in the semiconductor's anions, as the search could choose among a face's endings and add atoms; a real contact with fewer to draw on could have another barrier", "at electron barriers under 0.15 eV the Fermi level is inside r²SCAN's own conduction band, whose electrons may hold the barrier up", "the search could add or remove atoms at the chemical potentials given, as if from a reservoir, and the interface energy includes what that gained; had the two crystals been their only source, with pure elements left over or the alloy's proportions shifted, the same cells would give 1.23 J/m², or less if those elements reacted in turn", "along (001) this ordered alloy is a stack of pure planes, and the search tried only three of each face's four endings, so which parent compound's layer meets the contact, and a surplus of up to a plane, may come from that limit or from only a slight preference"]}, "run_times": ["structure search with the learned potential PET-MAD, 6 runs (131 to 274 atoms): 517 to 1,287 s each on 16 vCPUs (AMD EPYC, Intel Xeon).", "r²SCAN relaxation in our DFT code, 3 runs (215 to 230 atoms): 176 to 410 s each on 16 vCPUs (AMD EPYC).", "r²SCAN single point in our DFT code (217 atoms): 397 s on 60 vCPUs (AMD EPYC).", "r²SCAN single point in our DFT code, 2 runs (215 to 230 atoms): 135 to 317 s each on 60 vCPUs (Intel Xeon)."]}